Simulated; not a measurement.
{"formula": "FeAuBr5", "space_group": "C2/c", "property": "band gap", "method": {"name": "HSE06, without phonons or spin–orbit coupling", "program": "dft", "known_error": "In our tests HSE06 left no gap in two magnets that are measured to have one of about 1 eV or more."}, "notes": ["The calculation keeps the crystal's symmetry, so it could miss a gap that needs orbitals or charges to order, or atoms to pair.", "The remaining notes are on the crystal's structure and ground state.", "r²SCAN+U+rVV10 can choose the wrong magnetic order, or give one to a crystal that really has none."], "caution": "The crystal's structure or ground state is in some doubt; see the notes after the results.", "values": {"band_gap_eV": 0.0, "sizes_of_the_largest_moments_within_atomic_spheres_μB": {"Fe": 3.87, "Au": 0.18, "Br": 0.16}}, "structure": {"cell": {"a": 9.431, "b": 10.518, "c": 10.341, "beta": 122.11}, "sites": [["Fe", "4e", 0, 0.4405, 0.25], ["Au", "4a", 0, 0, 0], ["Br", "4e", 0, 0.9565, 0.25], ["Br", "8f", 0.0385, 0.3229, 0.4529], ["Br", "8f", 0.2199, 0.3986, 0.8514]], "relaxed_in": "r²SCAN+U+rVV10 (U = 2.5 eV on Fe)", "starting_structure": "a calculated one from the Alexandria database"}, "ground_state": {"method": "r²SCAN+U+rVV10", "program": "dft", "energy_above_hull_meV_per_atom": 105, "band_gap_eV": 0.0, "band_gap_with_spin_orbit_eV": 0.0, "magnetic_order": "antiferromagnetic"}, "notes_on_the_results": {"notes": ["The bands touch, cross or nearly do, so any gap is under 0.05 eV.", "The band edges aren't followed once the gap has closed, so how far the bands overlap or have crossed is unknown.", "The remaining notes are on the crystal's structure and ground state.", "The crystal's relaxation moved far from the starting structure.", "The crystal comes out as a metal with its U, which suits insulators: a U favours moments, and an order of charges or orbitals that would open a gap can be missed."]}, "run_times": {"this_property": ["HSE06 single point with band energies, 3 runs (28 atoms, 8 k-points, spin-polarised): from 93 s (bands at 6 k-points) to 2.5 min (bands at 10 k-points) on 32 vCPUs (Intel Xeon), summing to 6.2 min.", "PBEsol+U single point, 2 runs (28 atoms, 4 k-points, spin-polarised): 23 to 24 s each on 4 vCPUs (Intel Xeon).", "PBEsol+U search for the lowest filling of the orbitals (28 atoms, 4 k-points, spin-polarised, light settings): 79 s on 4 vCPUs (Intel Xeon).", "Together these used 3.4 vCPU-hours."]}}